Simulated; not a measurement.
{"film": "amorphous In–Ga–Zn oxide (In:Ga:Zn = 2:1:3)", "defect": "a proton", "series": "Protons in whole cells of amorphous In–Ga–Zn oxides, from film to film", "method": "Plane-wave PAW DFT in our DFT code, at the one k-point (¼, ¼, ¼) and at the film's own fixed lattice. r²SCAN found the structures, with the middle of a smooth cutoff at 330 eV in the searches and then at 540 eV. HSE06, DD-PBE0 and HISS are single points at those structures, at 510 eV. DD-PBE0 has 1/ε∞ = 0.26 of exact exchange, by the film's calculated ε∞, and HISS is a double range-separated hybrid. An even number of electrons was relaxed without spin, and then tested for a lower magnetic state in r²SCAN, but not in the hybrids. \"HSE06, relaxed\" has each structure converged again in HSE06. The search alone was at the k-point (½, ½, ½). A site is named by the metals about its O in the perfect film. The proton was relaxed from three starts on every O, and from more on the lower ones, with no anneal of the film. The hydride was relaxed in holes throughout the cell, and again about the lowest. A minimum or a hop wasn't kept if its atoms that move over 0.5 Å are 20 or more, and form a chain across the cell, and so join their own images. A glass can relax for good when it's disturbed. So at low or limiting minima the defect was undone and the film relaxed, and any gain of over 0.05 eV was added back there, and at each minimum that is nearer to that film than to the first. That test can miss a gain, so a low site may still owe some of its depth to one. It can also find a gain that a form hadn't taken, which puts that form too high. H⁻ was also searched at a few single sites of the same cell, at (¼, ¼, ¼) and with its hops. The lowest of those forms count too where, after tests for a chain and for a gain, they lie clearly under the others in r²SCAN or in a hybrid's single point. At −1, H was also searched throughout the cell as a hydroxyl beside two electrons that metals trap, mostly by drawing two metals together as the O between them made way. That search was at (¼, ¼, ¼), and passed over any form whose undoing left the glass itself lower. Each such form has its own correction for images. It had no hops, so how fast it arises is unknown. Hops between those minima were then tried in rounds, the likeliest to carry the flow first, by nudged elastic bands or from guessed saddles, and each saddle was converged and relaxed down both sides. It gets the lesser of their gains, and lies no lower than either. A converged elastic band also joins its own ends, at its top, and a low one that failed to was run longer, with twice the images. A band can step over a narrow saddle or a gain, or pass through a minimum or a hop that spans the cell, and so may join its ends too low. The search paired only minima whose O lie within 3.5 Å in the perfect film, and tried at most two hops between two O. But the film can shift two O together, so a last stage also allowed pairs whose O lie further apart, and any hop that was guessed to be low. It tried those that were likely to lower the way across, in up to six rounds. The long-range barrier is the top of the lowest way that was found from a site to its own periodic image, over the cell's lowest site, without the zero-point energy. The diffusivity D is that of one defect in equilibrium on the whole periodic network, as the mean of three axes. The search aims at the lowest way in any direction, so D is often that of one channel, which repeats from cell to cell. Rates are from harmonic transition-state theory with quantum modes and no thermal expansion, times Skodje and Truhlar's tunnelling factor for a parabolic barrier. A prefactor is one saddle's rate divided by exp(−barrier/kT), so it includes the zero-point energy, which the barrier leaves out. Every method's rate has r²SCAN's prefactor, in which any other mode within 15 cm⁻¹ of zero counts as 15. The modes are the whole cell's, at the search's settings. A site's share of the time includes its vibrations' free energy, and a rate from the lowest site counts only for that site's share. Only the sites and saddles that matter most were converged at 540 eV, and have their own hybrids and modes. The rest keep the search's energies, moved as those moved on average, though a hybrid can reorder them by a few tenths of an eV. A linear fit of ours, of the hybrids' energies to interatomic distances, then picked any further minima of charge +1 that a hybrid might put under the lowest, and up to three of those were converged too. One was passed over if it lay in another relaxed film, or if its own or a neighbour's undoing showed a gain in r²SCAN, or by that fit one of over half its depth in a hybrid. No value is the fit's. It also picked saddles to converge, where their assumed heights made a hybrid's way across seem too low or too high. A step's free energy is never taken as lower than that of either end. Where unconverged minima more than halved D in that way, the weightiest were converged too. A missed hop would make D too low, and a missed deeper site too high. A real film also has rarer and deeper sites than one cell, and other defects that trap, so fewer defects should move more slowly there. A formation energy has the Fermi level at the same method's conduction edge, with the atoms at rest, counts O from ½O₂ and H from ½H₂, and has Kumagai and Oba's correction for a charge's images, as the mean over the cell's converged structures at that charge. The level is the Fermi level at which the lowest forms that were found at the two charges tie, wherever they lie in the cell. It's counted from that edge, so one in the gap is negative. D at the edge is for the Fermi level at the conduction edge, if the proton freely becomes the cell's lowest hydride or, where that was searched, its lowest hydroxyl beside two trapped electrons, which are assumed not to move. It counts H's own three modes in each. A hydride can in fact hop, which may raise it by several decades where the (+1/−1) level is in the gap, while a lower form at −1 would lower it. In, Ga and Zn count as bonded to O within 2.65, 2.35 and 2.5 Å, and to H within 2.45, 2.2 and 2.25. A bond to O is broken or made if it passes that by 0.15 Å on both sides. Each quantity is over those cells that have it.", "film's_making": "The film is modelled by 7 cubic, periodic and stoichiometric cells of 162 atoms, with no surface and no hydrogen of their own. A learned potential cooled each from a melt, at 10 K/ps from 1,900 to 700 K, at no pressure. 3 more of this film's cells were dropped for beginning to crystallise. r²SCAN relaxed the cells to zero pressure, though a cube keeps a shear stress of about 1 GPa, and aged them: it put a vacancy (neutral, and +2) or a proton at each O, or a hydride beside each metal atom, relaxed, undid that and relaxed again, and kept any form that was over 0.04 eV lower with no O–O or metal–metal bond. A wider search can still find lower ones. A sputtered or ALD film isn't made so, and its structure may differ.", "known_errors": {"sites": "In six cells of different compositions, r²SCAN's search for the proton went on with more starts at every O and about 70% more hops, which lowered the lowest site in one, by 0.06 eV. An anneal by a learned potential, of 32 ps at up to 900 K, then led to a deeper site in two, by 0.12 and 0.18 eV (9 and 15% of the long-range barrier), or in all six, by up to 0.5, if changes that span the cell count. None of those cells was of lowered density. Some of a site's depth in a hybrid may be a gain of the film's that r²SCAN lacks. The remaining tests were of defects at single sites in such films. Forms in five compositions were relaxed again in cells eight times as large, in r²SCAN at the lower cutoff and with no new search. Some bare vacancies then gave their electrons to the band, and fell by 0.4 to 1.5 eV (30% of r²SCAN's gap or more), so the small cell can hold forms that a film wouldn't. They were all three neutral ones whose filled level lay within 0.3 eV of the conduction edge, three of 13 from there to 0.7, and seven of nine at +1 within 0.6, but none of 13 deeper forms. With electrons kept at the defect, 39 levels moved by 0.05 eV (root mean square; 4% of that gap), and 81 formation energies by 0.06, but 20 others, in which more than five atoms move over 0.5 Å, by 0.18 (15%). At the same structures, 16 r²SCAN levels differed in VASP by 0.04 eV, and 40 formation energies by 0.07 (root mean squares; 3 and 5% of the gap). From each method's conduction edge, 29 levels lay on average 0.57 eV higher in r²SCAN than in the RPA with G₀W₀'s edge, and 0.40 higher in HSE06 (19 and 14% of G₀W₀'s gap). DD-PBE0's and HISS's differed from the RPA's by 2 and 5% of it (root mean squares), though their gaps are 17% wider. Those tests were made before the hydroxyl was searched at −1. With about twice the starts its energy stayed within 0.05 eV at 17 of 24 sites, fell at six, by up to 0.3 eV (about 25% of r²SCAN's gap), and rose at one, by 0.4. A site then also starts from the whole cell's other minima, which lowered about one in eight, by a median of 0.3 eV and up to 1.2. Others may be missed by as much. In cells eight times as large, 20 forms with two electrons trapped beside one H were relaxed again too. Five of the nine whose filled level lay over r²SCAN's conduction edge or within 0.3 eV of it gave them to the band, but none of 11 deeper ones. With their electrons kept, their levels moved by 0.05 eV (root mean square; 3% of r²SCAN's gap). With the hydroxyl, 13 r²SCAN levels differed in VASP by 0.02 eV (2% of the gap), and 11 lay on average 0.57 eV over the RPA's, HSE06's 0.36 over, DD-PBE0's 0.04 under and HISS's 0.06 over (19, 12, 1 and 2% of G₀W₀'s gap). The correction for images puts its whole charge at the H, which by a model of two point charges lowers its level by about 0.02 eV.", "diffusion": "In six cells of different compositions, r²SCAN's search went on with more starts at every O and about 70% more hops, but within its limits on which minima it pairs. That moved the barrier by at most 0.04 eV (3%), and D at 300 °C by at most 0.4 of a decade. An anneal by a learned potential, of 32 ps at up to 900 K, then led to a deeper site in two, by 0.12 and 0.18 eV (9 and 15% of the barrier, and about a decade in D), or in all six, by up to 0.5, if changes that span the cell count. In 14 cells the lowest site and the two weightiest saddles were converged again in a cell eight times as large, in r²SCAN at the lower cutoff and with no new search. The heights of 27 saddles moved by 0.12 eV (root mean square; 9% of the mean barrier), and by up to 0.3, while 1 didn't converge. None of those cells was of lowered density. Some of a site's depth in a hybrid may be a gain of the film's that r²SCAN lacks. The remaining tests were of single hops in such films. At the full cutoff and with opposite finite differences, 12 hops' r²SCAN prefactors moved by 0.08 of a decade (root mean square; 20%), but the harmonic approximation itself wasn't tested. At the same structures, 31 r²SCAN barriers differed in VASP by 0.05 eV (root mean square; 6%). Against the RPA at the same structures, 36 barriers of defects with H were on average 12% lower in r²SCAN, and 7 to 8% in HSE06 and DD-PBE0, while HISS's scattered by 12%. For 24 of bare vacancies, the root mean square difference was 5% in HSE06 and DD-PBE0, 10% in r²SCAN and 14% in HISS."}, "lab_check": {"sites": "We found no measured thermodynamic level or formation energy of this defect in an amorphous film, so those and their trends with composition are unchecked. r²SCAN and HSE06 make H a shallow donor in crystalline ZnO, In₂O₃ and β-Ga₂O₃, as H or muonium is observed to be, while DD-PBE0 and HISS put its (+1/−1) level 0.3 eV under β-Ga₂O₃'s conduction edge. In dense amorphous InGaZnO₄ each method makes the lowest H⁺ stabler than the lowest H⁻ up to the conduction edge, in all eight cells, and in HSE06 no neutral atom was stable at any of 58 sites, as measured carriers and muons imply. A hydroxyl beside two trapped electrons, which was searched after that check, is stabler than the cell's lowest H⁺ at the edge in one of them in DD-PBE0 and HISS, and in none in r²SCAN or HSE06. With no bar set, H⁻'s filled level there (at the 50 or so sites where it stood out from the valence band) was on average 27% shallower in HSE06 than a measured state that grows with H but may be OH's, and 3 to 6% deeper in HISS and DD-PBE0. Five of hydrogen's harmonic wavenumbers in crystalline ZnO and In₂O₃ were 5.3% from measured ones in r²SCAN (root mean square, with the stretches' anharmonicity taken out), which just misses our bar of 5%. HSE06's gap of amorphous InGaZnO₄ is 21% under measured ones, and DD-PBE0's and HISS's are 8 to 9% over.", "diffusion": "For H⁺ in crystalline In₂O₃, HSE06's diffusivity at 450 °C was 6 times the measured one, within our bar of 30 times, but its activation energy was 44% (0.21 eV) too high, which misses our bar of 25%. In amorphous InGaZnO₄, HSE06's diffusivity (a geometric mean of eight cells) was off from four measured ones by a factor of 12 (from the logarithms' root mean square), within the bar of 30, being about 12 times too low at 100 °C and 19 times too high at 400. Its activation energy was 54% (0.44 eV) over the slope through those four, which misses the bar of 25%, and the other methods' were 46 to 68% over. The search was widened after the first comparison, in which HSE06 had a factor of 14 and 61%. The four are from one study, by way of a later paper's figure, of films rich in H whose ratio we took to be 1:1:1, and don't lie on one line: deuterium's slope up to 200 °C is 0.89 eV, and H's from 300 °C is 1.29. In crystalline ZnO, where we set no bar as measured slopes disagree, HSE06's diffusivity at 300 °C was about 85 times two measured ones, which traps may lower. Models of films' anneals and transistors' drift that were built on like calculations have missed their tests against measurements."}, "density_g/cm³": 6.06, "cells": 7, "the level (+1/−1) between a cell's lowest forms, with H⁻ alone at −1, from the conduction edge, in eV": {"cells": 7, "mean": {"r²SCAN": 1.11, "HSE06": 0.99, "DD-PBE0": 0.65, "HISS": 0.66, "HSE06, relaxed": 0.96}, "standard_deviation": {"r²SCAN": 0.13, "HSE06": 0.13, "DD-PBE0": 0.13, "HISS": 0.12, "HSE06, relaxed": 0.13}, "least": {"r²SCAN": 0.94, "HSE06": 0.81, "DD-PBE0": 0.47, "HISS": 0.51, "HSE06, relaxed": 0.78}, "most": {"r²SCAN": 1.26, "HSE06": 1.18, "DD-PBE0": 0.84, "HISS": 0.85, "HSE06, relaxed": 1.15}}, "the level (+1/−1) between a cell's lowest forms, with the lower of H⁻ and a hydroxyl beside two trapped electrons, from the conduction edge, in eV": {"cells": 7, "mean": {"r²SCAN": 0.89, "HSE06": 0.72, "DD-PBE0": 0.38, "HISS": 0.46, "HSE06, relaxed": 0.67}, "standard_deviation": {"r²SCAN": 0.27, "HSE06": 0.27, "DD-PBE0": 0.27, "HISS": 0.26, "HSE06, relaxed": 0.27}, "least": {"r²SCAN": 0.43, "HSE06": 0.18, "DD-PBE0": -0.15, "HISS": -0.08, "HSE06, relaxed": 0.13}, "most": {"r²SCAN": 1.22, "HSE06": 0.98, "DD-PBE0": 0.66, "HISS": 0.72, "HSE06, relaxed": 0.95}, "note": "In 3 of those cells it rests on a trap that is shallow in r²SCAN, and half or more of such forms ionised in a larger cell."}, "a cell's lowest formation energy at charge +1, with the Fermi level at the conduction edge, in eV": {"cells": 7, "mean": {"r²SCAN": -1.41, "HSE06": -1.27, "DD-PBE0": -0.94, "HISS": -1.0, "HSE06, relaxed": -1.24}, "standard_deviation": {"r²SCAN": 0.16, "HSE06": 0.16, "DD-PBE0": 0.16, "HISS": 0.16, "HSE06, relaxed": 0.16}, "least": {"r²SCAN": -1.56, "HSE06": -1.4, "DD-PBE0": -1.07, "HISS": -1.15, "HSE06, relaxed": -1.37}, "most": {"r²SCAN": -1.16, "HSE06": -1.02, "DD-PBE0": -0.69, "HISS": -0.74, "HSE06, relaxed": -0.99}}, "a cell's lowest formation energy at charge −1 as H⁻, with the Fermi level at the conduction edge, in eV": {"cells": 7, "mean": {"r²SCAN": 0.81, "HSE06": 0.71, "DD-PBE0": 0.35, "HISS": 0.33, "HSE06, relaxed": 0.67}, "standard_deviation": {"r²SCAN": 0.14, "HSE06": 0.14, "DD-PBE0": 0.14, "HISS": 0.14, "HSE06, relaxed": 0.15}, "least": {"r²SCAN": 0.67, "HSE06": 0.53, "DD-PBE0": 0.18, "HISS": 0.12, "HSE06, relaxed": 0.48}, "most": {"r²SCAN": 1.01, "HSE06": 0.96, "DD-PBE0": 0.61, "HISS": 0.56, "HSE06, relaxed": 0.93}}, "the long-range barrier at charge +1, in eV": {"cells": 7, "mean": {"r²SCAN": 1.31, "HSE06": 1.35, "DD-PBE0": 1.36, "HISS": 1.44, "HSE06, relaxed": 1.35}, "standard_deviation": {"r²SCAN": 0.12, "HSE06": 0.14, "DD-PBE0": 0.14, "HISS": 0.16, "HSE06, relaxed": 0.15}, "least": {"r²SCAN": 1.15, "HSE06": 1.21, "DD-PBE0": 1.21, "HISS": 1.22, "HSE06, relaxed": 1.19}, "most": {"r²SCAN": 1.5, "HSE06": 1.57, "DD-PBE0": 1.57, "HISS": 1.68, "HSE06, relaxed": 1.59}}, "D's activation energy from 100 to 400 °C, in eV": {"cells": 7, "mean": {"r²SCAN": 1.24, "HSE06": 1.28, "DD-PBE0": 1.28, "HISS": 1.37, "HSE06, relaxed": 1.28}, "standard_deviation": {"r²SCAN": 0.14, "HSE06": 0.15, "DD-PBE0": 0.15, "HISS": 0.16, "HSE06, relaxed": 0.16}, "least": {"r²SCAN": 1.03, "HSE06": 1.14, "DD-PBE0": 1.14, "HISS": 1.14, "HSE06, relaxed": 1.13}, "most": {"r²SCAN": 1.45, "HSE06": 1.52, "DD-PBE0": 1.52, "HISS": 1.62, "HSE06, relaxed": 1.53}}, "the formation energy at charge +1 at the top of the lowest way of hops across a cell, with the Fermi level at the conduction edge, in eV": {"cells": 7, "mean": {"r²SCAN": -0.1, "HSE06": 0.07, "DD-PBE0": 0.41, "HISS": 0.44, "HSE06, relaxed": 0.11}, "standard_deviation": {"r²SCAN": 0.1, "HSE06": 0.12, "DD-PBE0": 0.12, "HISS": 0.13, "HSE06, relaxed": 0.12}, "least": {"r²SCAN": -0.23, "HSE06": -0.06, "DD-PBE0": 0.28, "HISS": 0.29, "HSE06, relaxed": -0.03}, "most": {"r²SCAN": 0.01, "HSE06": 0.19, "DD-PBE0": 0.53, "HISS": 0.59, "HSE06, relaxed": 0.24}}, "log10 of D, in cm²/s, at 100 °C": {"cells": 7, "mean": {"r²SCAN": -18.1, "HSE06": -18.5, "DD-PBE0": -18.6, "HISS": -19.5, "HSE06, relaxed": -18.5}, "standard_deviation": {"r²SCAN": 2.0, "HSE06": 2.0, "DD-PBE0": 2.0, "HISS": 2.1, "HSE06, relaxed": 2.0}}, "log10 of D, in cm²/s, at 200 °C": {"cells": 7, "mean": {"r²SCAN": -14.5, "HSE06": -14.8, "DD-PBE0": -14.9, "HISS": -15.6, "HSE06, relaxed": -14.9}, "standard_deviation": {"r²SCAN": 1.6, "HSE06": 1.6, "DD-PBE0": 1.5, "HISS": 1.6, "HSE06, relaxed": 1.6}}, "log10 of D, in cm²/s, at 300 °C": {"cells": 7, "mean": {"r²SCAN": -12.2, "HSE06": -12.5, "DD-PBE0": -12.5, "HISS": -13.1, "HSE06, relaxed": -12.5}, "standard_deviation": {"r²SCAN": 1.3, "HSE06": 1.3, "DD-PBE0": 1.3, "HISS": 1.3, "HSE06, relaxed": 1.3}}, "log10 of D, in cm²/s, at 400 °C": {"cells": 7, "mean": {"r²SCAN": -10.6, "HSE06": -10.8, "DD-PBE0": -10.9, "HISS": -11.3, "HSE06, relaxed": -10.8}, "standard_deviation": {"r²SCAN": 1.1, "HSE06": 1.1, "DD-PBE0": 1.1, "HISS": 1.1, "HSE06, relaxed": 1.1}}, "log10 of D at the edge, in cm²/s, at 100 °C": {"cells": 7, "mean": {"r²SCAN": -18.1, "HSE06": -18.5, "DD-PBE0": -19.2, "HISS": -19.8, "HSE06, relaxed": -18.5}, "standard_deviation": {"r²SCAN": 2.0, "HSE06": 2.0, "DD-PBE0": 2.1, "HISS": 1.9, "HSE06, relaxed": 2.0}}, "log10 of D at the edge, in cm²/s, at 200 °C": {"cells": 7, "mean": {"r²SCAN": -14.5, "HSE06": -14.8, "DD-PBE0": -15.3, "HISS": -15.8, "HSE06, relaxed": -14.9}, "standard_deviation": {"r²SCAN": 1.6, "HSE06": 1.6, "DD-PBE0": 1.7, "HISS": 1.6, "HSE06, relaxed": 1.6}}, "log10 of D at the edge, in cm²/s, at 300 °C": {"cells": 7, "mean": {"r²SCAN": -12.2, "HSE06": -12.5, "DD-PBE0": -12.9, "HISS": -13.2, "HSE06, relaxed": -12.5}, "standard_deviation": {"r²SCAN": 1.3, "HSE06": 1.3, "DD-PBE0": 1.4, "HISS": 1.3, "HSE06, relaxed": 1.3}}, "log10 of D at the edge, in cm²/s, at 400 °C": {"cells": 7, "mean": {"r²SCAN": -10.6, "HSE06": -10.8, "DD-PBE0": -11.1, "HISS": -11.4, "HSE06, relaxed": -10.8}, "standard_deviation": {"r²SCAN": 1.1, "HSE06": 1.1, "DD-PBE0": 1.2, "HISS": 1.1, "HSE06, relaxed": 1.1}}, "r²SCAN's_energy_at_charge_+1,_over_its_cell's_mean,_by_the_metals_about_the_O_eV": {"In2Zn": "-0.33, with a standard deviation of 0.32 over 30 sites", "InZn2": "-0.32, with a standard deviation of 0.27 over 24 sites", "In3": "-0.27, with a standard deviation of 0.21 over 10 sites", "Zn4": "-0.13, with a standard deviation of 0.41 over 21 sites", "In2Ga": "-0.10, with a standard deviation of 0.30 over 32 sites", "GaZn2": "-0.08, with a standard deviation of 0.25 over 13 sites", "InZn3": "-0.05, with a standard deviation of 0.37 over 73 sites", "InGaZn": "-0.05, with a standard deviation of 0.23 over 48 sites", "In2Zn2": "-0.04, with a standard deviation of 0.34 over 96 sites", "InGa2": "-0.04, with a standard deviation of 0.26 over 9 sites", "In3Zn": "0.01, with a standard deviation of 0.40 over 50 sites", "In3Ga": "0.02, with a standard deviation of 0.32 over 10 sites", "GaZn3": "0.09, with a standard deviation of 0.42 over 26 sites", "In4": "0.13, with a standard deviation of 0.34 over 10 sites", "In2GaZn": "0.15, with a standard deviation of 0.36 over 50 sites", "InGaZn2": "0.20, with a standard deviation of 0.42 over 64 sites", "Ga2Zn": "0.22, with a standard deviation of 0.37 over 20 sites", "InGa2Zn": "0.52, with a standard deviation of 0.43 over 10 sites"}}